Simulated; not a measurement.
{"formula": "Li4WO5", "space_group": "P-1", "property": "Bader charges", "method": {"name": "r²SCAN, with Bader's analysis of the density", "program": "our DFT code", "known_error": "In our tests on over 100 crystals, our DFT code's and VASP's mean charges of an element differed by 0.01 e in the median, and by about 0.3 e at most, in perchlorates, where our DFT code's match a calculation with all the electrons."}, "notes": ["Sites are numbered by element in the order of the structure's list, and are given only where an element's atoms differ by 0.05 e or more.", "A Bader charge is not an oxidation state: in a salt it's usually smaller, and in an alloy it also counts how the atoms share the space.", "Our own script averages the atoms' charges, and gives any maximum of the density on a bond between two like atoms of a non-metal or metalloid to those atoms.", "The values leave out spin–orbit coupling.", "The remaining notes are on the crystal's structure and ground state.", "In a wide-gap oxide of Ti, V, Nb, Ta, Mo or W, the gap in r²SCAN is typically 0 to 15% below the measured edge of absorption, by our tests."], "caution": "The crystal's structure or ground state is in some doubt; see the notes after the results.", "values": {"mean_charges_e": {"Li": 0.9, "W": 3.09, "O": -1.34}, "charges_of_unlike_sites_e": {"O1": -1.37, "O2": -1.31, "O3": -1.37, "O4": -1.37, "O5": -1.27}, "mean_basin_volumes_Å3": {"Li": 2.9, "W": 8.5, "O": 13.7}}, "structure": {"cell": {"a": 5.059, "b": 5.094, "c": 7.703, "alpha": 108.5, "beta": 101.8, "gamma": 101.29}, "sites": [["Li", "1a", 0, 0, 0], ["Li", "1f", 0.5, 0, 0.5], ["Li", "2i", 0.0703, 0.1929, 0.6977], ["Li", "2i", 0.1945, 0.3846, 0.3893], ["Li", "2i", 0.2788, 0.5965, 0.0982], ["W", "2i", 0.3917, 0.7795, 0.7821], ["O", "2i", 0.0737, 0.6094, 0.8451], ["O", "2i", 0.1663, 0.8118, 0.5722], ["O", "2i", 0.2779, 0.0107, 0.249], ["O", "2i", 0.3684, 0.1752, 0.9583], ["O", "2i", 0.4494, 0.4313, 0.664]], "relaxed_in": "r²SCAN", "starting_structure": "a calculated one from the Open Quantum Materials Database"}, "ground_state": {"method": "r²SCAN", "program": "our DFT code", "energy_above_hull_meV_per_atom": 0, "magnetic_order": "none"}, "notes_on_the_results": {"notes": ["The remaining notes are on the crystal's structure and ground state.", "Learned potentials relaxed some other structures of this formula and put them higher, and DFT didn't calculate them, so one may still be lower."]}, "run_times": {"this_property": ["Our DFT code, r²SCAN single point with Bader charges (20 atoms, 216 k-points): 10 s on 16 vCPUs (AMD EPYC)."]}}